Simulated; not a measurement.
{"formula": "SrCa2Mg", "space_group": "P4mm", "property": "relaxed structure and formation energy", "method": {"name": "r²SCAN", "program": "dft", "known_error": "On alloys and other crystals with few anions or none in our tests, it missed measured formation enthalpies by 0.05 eV per atom and volumes by 1.5% on average. Its competing phases and elements may have used any of our builds. Put on one zero, their energies agreed within 0.13 meV per atom in nine of ten, but about one magnetic run in fifty ended in another state."}, "notes": ["A learned potential took the relaxation's first steps, and DFT finished it. No distortion of lower symmetry was looked for, except any that an order of spins or orbitals brings, so the crystal may be unstable against one.", "The hull is built from a list of measured and predicted phases of these elements, in the same method. Most of those were relaxed by a learned potential and then loosely by DFT, which in a few left the potential's cell as it was.", "The states at the Fermi level are averaged over about 0.1 eV.", "A label such as Ca1 counts that element's sites, in the structure's order.", "The formation energy is relative to fcc Sr (ferromagnetic in r²SCAN, unlike the real metal; the moments lower that metal by about 8 meV per Sr atom), fcc Ca and hcp Mg.", "Our list of phases has no other structure of this formula, so none was compared."], "values": {"formation_energy_eV_per_atom": -0.021, "energy_above_hull_meV_per_atom": 32, "cohesive_energy_eV_per_atom": 1.94, "band_gap_eV": 0.0, "states_at_fermi_level_per_eV_per_atom": 1.05, "unenhanced_sommerfeld_coefficient_mJ_per_K2_per_mol_of_atoms": 2.47, "density_g_per_cm3": 1.98, "volume_Å3_per_atom": 40.36, "magnetic_order": "none", "dimensions_of_bonding": 3, "is_polar": true, "nearest_neighbours_Å": {"Ca–Mg": 3.43, "Sr–Mg": 3.64, "Ca–Ca": 3.91}, "neighbours": {"Sr": "4 Mg at 3.64 Å, 5 Ca (1 at 4.04 and 4 at 4.15 Å) and 4 Sr at 4.09 Å", "Ca1": "4 Mg at 3.43 Å, 8 Ca (4 at 3.91 and 4 at 4.09 Å) and 1 Sr at 4.04 Å", "Ca2": "8 Ca (4 at 3.91 and 4 at 4.09 Å) and 4 Sr at 4.15 Å", "Mg": "4 Ca at 3.43 Å and 4 Sr at 3.64 Å"}, "lowest_mixture_of_other_formulas": [{"formula": "CaMg2", "space_group": "P6_3/mmc", "share_of_atoms": 0.375, "formation_energy_eV_per_atom": -0.131, "structure_is_from": "the Materials Project"}, {"formula": "Sr2Ca", "space_group": "P-3m1", "share_of_atoms": 0.375, "formation_energy_eV_per_atom": -0.01, "structure_is_from": "our own calculations"}, {"formula": "Ca", "share_of_atoms": 0.25}], "energy_above_that_mixture_meV_per_atom": 32}, "structure": {"cell": {"a": 4.092, "c": 9.642}, "sites": [["Sr", "1a", 0, 0, 0], ["Ca", "1a", 0, 0, 0.4193], ["Ca", "1b", 0.5, 0.5, 0.6918], ["Mg", "1b", 0.5, 0.5, 0.2291]], "relaxed_in": "r²SCAN", "before_relaxation": {"source": "a calculated one from the Alexandria database", "space_group": "P4mm", "cell": {"a": 4.086, "c": 9.494}, "sites": [["Sr", "1a", 0, 0, 0], ["Ca", "1a", 0, 0, 0.4233], ["Ca", "1b", 0.5, 0.5, 0.6944], ["Mg", "1b", 0.5, 0.5, 0.2306]]}}, "notes_on_the_results": {"notes": ["The relaxed crystal is itself among the listed phases, one from Alexandria.", "No moments survive from a start with parallel spins. The first, coarse run had moments, which died in the relaxation."]}, "run_times": {"relaxation_and_ground_state": ["The learned potential PET-MAD, first guess at the structure, which DFT may not use (4 atoms): 11 s on 4 vCPUs (AMD EPYC).", "r²SCAN single point, 3 runs (4 atoms): from 6 s (196 k-points, light settings) to 12 s (196 k-points, spin-polarised, light settings) on 4 vCPUs (AMD EPYC), summing to 27 s.", "r²SCAN relaxation, 3 runs (4 atoms): from 29 s to 52 s (both of those: 256 k-points, spin-polarised, 5 steps) on 4 vCPUs, summing to 2.1 min.", "r²SCAN single point with band energies (4 atoms, 294 k-points, bands at 148 k-points): 3 s on one H100 GPU.", "Together these used 11 vCPU-minutes and 3 s of an H100."]}}